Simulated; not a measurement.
{"formula": "AlAs", "space_group": "P6_3mc", "property": "point defect", "of": {"defect": "O on As's site"}, "method": {"name": "r²SCAN supercell at one k-point, searched from several starting structures in PBEsol, corrected for its size, and set against HSE06's band edges", "program": "VASP 6.6.1, with our DFT code for the band edges and the permittivity, and pydefect 0.10.1 for the correction"}, "notes": ["Charges from +1 to −3 were calculated, in a supercell of 48 atoms whose images lie 10.4 Å apart. There, at one mean-value k-point, away from Γ, VASP relaxed 20 defect structures with PBEsol, and then, with r²SCAN, the best at each charge that the defect held. A relaxation stops, often at its first step in the second functional, once it is predicted to gain under 4 meV more in the first or 8 meV in the second, and that gain is counted. One that runs out of steps may have up to 50 meV left. The size correction (after Kumagai and Oba) uses a static permittivity of 10.0 to 10.7 by axis.", "O₂ is taken as no richer than at 1000 K and 1 bar, and all else is at 0 K.", "The remaining notes are on the crystal's structure and ground state.", "The gap in r²SCAN is typically 20 to 30% too narrow, by our tests."], "caution": "Some of these results are doubtful; see the notes after them.", "structure": {"cell": {"a": 4.007, "c": 6.586}, "sites": [["Al", "2b", "1/3", "2/3", 0], ["As", "2b", "1/3", "2/3", 0.3744]], "relaxed_in": "r²SCAN", "starting_structure": "a calculated one from the Alexandria database"}, "values": {"host_band_gap_eV": 2.39, "stable_charges": [1, 0, -1], "transition_levels": [{"charges": "+1/0", "above_valence_band_eV": 1.31, "below_conduction_band_eV": 1.09}, {"charges": "0/-1", "above_valence_band_eV": 1.41, "below_conduction_band_eV": 0.98}], "formation_energy_with_fermi_level_at_valence_band_top_eV": {"+1": 1.7, "0": 3.01, "-1": 4.42, "-2": 7.02, "-3": 9.81}, "formation_energy_with_fermi_level_in_mid_gap_eV": 2.9, "growth_for_these_energies": {"favours_the_defect": "most", "chemical_potentials_from_elements_at_0_K_eV": {"O": -5.51, "As": -1.24}, "in_equilibrium_with": ["elemental Al", "solid Al₂O₃ from the Materials Project"]}, "unpaired_electrons": {"+1": 0, "0": 1, "-1": 0}, "capture_of_a_carrier": {"charge_before": 0, "captures": "hole", "zero_phonon_line_eV": 1.31, "relaxation_energy_eV": 0.48, "mean_phonon_energy_meV": 31, "huang_rhys_factor": 15.3, "classical_barrier_to_nonradiative_capture_eV": 0.36, "emission_peak_if_radiative_eV": 0.83, "emission_width_at_300_K_eV": 0.39}}, "ground_state": {"method": "r²SCAN", "program": "our DFT code", "energy_above_hull_meV_per_atom": 6, "magnetic_order": "none"}, "notes_on_the_results": {"notes": ["Aligned by the mean electrostatic potential, HSE06's valence-band top lies 0.22 eV below r²SCAN's, and its conduction-band bottom 0.05 eV above r²SCAN's, whose gap is 2.12 eV with the supercell's settings. Unless it is said below, a deep level stays put while those edges move, so its depth changes by that edge's shift.", "At a charge of +1, it has 3 Al at 1.93 Å, where As had 4 Al at 2.46 Å (of which 1 Al is now 3.65 Å away), and lies 0.6 Å off the site. At a charge of 0, with one unpaired electron and 53% of the atoms' spin on one Al and one O, it has 3 Al at 1.91 Å, where As had 4 Al at 2.46 Å (of which 1 Al is now 3.27 Å away), and lies 0.7 Å off the site. At a charge of −1, it has 3 Al at 1.86 to 1.96 Å, where As had 4 Al at 2.46 Å (of which 1 Al is now 3.17 Å away), and lies 0.9 Å off the site, and one Al atom has moved 0.9 Å towards the defect's site.", "At a charge of −3 it or the atoms near it can rearrange, but the best such structure that was found misses being stable by 0.61 eV where it comes nearest: it has 3 Al at 1.79 to 1.97 Å, where As had 4 Al at 2.46 Å (of which 1 Al is now 3.01 Å away), and lies 1.1 Å off the site, and 3 Al atoms have moved 0.7 to 0.9 Å towards the defect's site.", "At a charge of 0 the defect can capture a hole from the valence-band top, which frees 1.31 eV. The atoms then move, by 2.8 amu^½ Å in mass-weighted distance, and give 0.48 eV to phonons, so the emission peaks at 0.83 eV. Of that relaxation, 0.04 eV is the correction for the cell's size, mostly for the ions' polarisation beyond it. The motion and its forces are only those within the cell. By the forces that set off that motion, the phonons' mean energy is 31 meV, and so the Huang–Rhys factor is 15. That makes the band 0.29 eV wide at half its height in the cold, and 0.39 eV at 300 K. The two states' parabolas cross 0.36 eV up, which is the classical barrier to capture without light. Any error in HSE06's gap passes into these energies. Stiff modes rule the phonons' mean energy, so the Huang–Rhys factor is a lower bound. In our tests in GaN, this method's emission peaks were 0.15 to 0.9 eV too low.", "The size correction reaches 1.7 eV, so the energy at a charge of −3 is less sure. The charge 0 is stable by only 0.05 eV, which is within this method's error, so it may not be stable at all. Only the nearest neighbours are listed, so longer bonds may be left out.", "The remaining notes are on the crystal's structure and ground state.", "The crystal lies 6 meV per atom above another structure of this formula, a measured one (COD 1540257) in space group F-43m."], "on_the_method": {"known_error": "Twenty donors' levels were 0.15 eV from measured ones on average, but the seven deeper than 0.1 eV were 0.4 off and the worst 1.4; formation energies were 0.5 eV off for Schottky and Frenkel pairs, nearly all in halides, and a like calculation of neutral oxygen vacancies was 0.8 eV off."}}, "run_times": {"this_property": ["Our DFT code, r²SCAN single point (4 atoms, 144 k-points): 5 s on 4 vCPUs (Intel Xeon).", "Our DFT code, HSE06 single point with band energies (4 atoms, 144 k-points, bands at 1 k-point): 11 s on 16 vCPUs (Intel Xeon).", "Our DFT code, r²SCAN single point with band energies (4 atoms, 245 k-points, bands at 4 k-points): 6 s on 4 vCPUs (Intel Xeon).", "Our DFT code, r²SCAN DFPT Γ-point phonons, permittivity and Born charges with their ground state (4 atoms, 196 k-points, 600-point k-mesh for the density and further k-points of its own for the field's response): 38 s on 4 vCPUs (AMD EPYC).", "pydefect, finite-size charge corrections, 22 runs: 2 to 4 s each on 4 vCPUs, summing to 59 s.", "Its runs, timed or not, include those on the perfect crystal, and any on an element, but not those behind its hull of competing phases."]}}